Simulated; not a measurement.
{"material": "YCuSb2", "space_group": "P4/nmm (129)", "method": "Plane-wave PAW DFT in our DFT code, on a perfect, fully ordered crystal, which may really be disordered, or stable only at another pressure or temperature. The main method, r²SCAN, relaxed it at 0 K within its space group, and searched its primitive cell for a lower electronic or magnetic state. Its Fermi surface is in r²SCAN, PBEsol, LAK (the meta-GGA of Lebeda, Aschebrock and Kümmel), HSE06 and r²SCAN with spin–orbit coupling, all from that structure and any moments, with no further search. Spin–orbit coupling is left out unless it's named. The interpolated bands were cut into sheets at a row of energies, for a thermal mean at 295 K, and Chambers's formula was summed over the electrons' semiclassical orbits on them, without magnetic breakdown. Except in any section on phonons, the scattering isn't calculated. Every state is assumed to have either the same mean free path λ or the same relaxation time, whose size then cancels from the weak-field Hall coefficient. In r²SCAN, PBEsol, LAK and r²SCAN with spin–orbit coupling the sheets are the program's coarser ones, since the run with the usual ones failed. The Hall tensors for assumed scattering in r²SCAN, PBEsol, LAK and r²SCAN with spin–orbit coupling, at 295 K, and any bands' parts of them, come instead from further runs, in which our own code summed the weak-field limit of Chambers's formula over the sheets' triangles, with no orbits. Those sheets were cut at the usual accuracy, though in r²SCAN with spin–orbit coupling without the program's optional refinement.", "definitions": "The Hall tensor R is that of E = (R B) × J, and is negative for electrons. Its mean is a third of its trace. The Hall density is 1/|eR|, from that mean, and counts the carriers only for a single round pocket. ρλ is the resistivity times an equal path, and its mean is that of the mean conductivity. The Hall mobility is the size of the mean R over the mean resistivity, so in an anisotropic metal it mixes directions. It's left out where the anisotropy is extreme, or puts it above the mobility for every choice of axes. The ballistic conductance is per area of the named plane. x lies along a, y in the plane of a and b, and z at right angles to both.", "tests": "Our tests, as shares of a Hall tensor's largest component (or of 0.5e-10 m³/C, if that is more), for assumed scattering: in the main method, finer meshes and sheets moved about 4,000 metals' tensors at 0 K by a median 0.3%, about one in 100 by over 10%, and the worst by 56%. Our own sum over the triangles stands in for the orbits where the usual sheets failed, where ρλ differs over tenfold between directions, or where the tensors at 0 and 295 K lie very far apart. In PBEsol, VASP with BoltzTraP2 repeated 131 cells of up to 8 atoms within a median 2.5% for equal paths and 5% for equal times, though a tenth were over about 20% off, and the worst 73%. The finer settings moved the mean transverse magnetoresistance at 100 T nm by a median 0.3% of itself and up to 20%, where it's over 0.001%. HSE06's k-mesh is twice as coarse as the others', and neither it nor the phonons' meshes were tested.", "lab_check": "Our Hall coefficients missed their lab check, which was fixed beforehand for equal paths. In 15 nonmagnetic compounds at room temperature, two of them silicides and none an aluminide, the main method's differed from the measured ones by a median 59%, with one sign wrong, and 5 of 14 elements' signs were wrong too. For equal times the compounds' differed by 57%, with no sign wrong. With the phonons' own scattering they differed by 39%, with no sign wrong, in the 14 that gave a value. Most of the measurements are of films or were read off figures, and three doubtful ones were left out. Other studies of three of our worst misses, which we looked for only afterwards, differ from those used by up to tenfold and lie nearer to ours, so these figures may overstate our errors up to twofold.", "series": ["Crystals in P4/nmm with 2 Cu, 2+2 Sb and 2 X in the primitive cell: Hall coefficients", "Crystals in P4/nmm with 2 Cu, 2 Y and 2+2 X in the primitive cell: Hall coefficients"], "doubts": ["Some of these results are doubtful; see the notes after them."], "with_the_phonons'_scattering": "Its phonons weren't calculated, so its stability is unchecked too.", "Hall_coefficient_at_295_K_for_assumed_scattering_1e-10_m3_C": {"r²SCAN": {"equal_mean_free_paths": {"field along a": 1.54, "field along c": 3.65, "mean": 2.24}, "equal_relaxation_times": {"field along a": -6.0, "field along c": 1.04, "mean": -3.66}}, "PBEsol": {"equal_mean_free_paths": {"field along a": 2.05, "field along c": 2.38, "mean": 2.16}, "equal_relaxation_times": {"field along a": -4.66, "field along c": 0.865, "mean": -2.82}}, "LAK": {"equal_mean_free_paths": {"field along a": 1.9, "field along c": 3.66, "mean": 2.48}, "equal_relaxation_times": {"field along a": -4.78, "field along c": 1.1, "mean": -2.82}}, "HSE06": {"equal_mean_free_paths": {"field along a": 1.08, "field along c": 3.58, "mean": 1.91}, "equal_relaxation_times": {"field along a": -7.11, "field along c": 0.888, "mean": -4.45}}, "r²SCAN with spin–orbit coupling": {"equal_mean_free_paths": {"field along a": -2.11, "field along c": 3.26, "mean": -0.318}, "equal_relaxation_times": {"field along a": -9.37, "field along c": 0.899, "mean": -5.94}}}, "its_mean_for_equal_paths": {"sign": "The methods disagree on its sign.", "range_across_methods_1e-10_m3_C": 2.8, "as_percent_of_their_mean_size": 150.0, "equal_times_give_the_opposite_sign_in": ["r²SCAN", "PBEsol", "LAK", "HSE06"]}, "by_band_in_r²SCAN_for_equal_paths": {"about": "The bands near the Fermi level, upwards in energy, but for those with next to no part. Two that a screw axis sticks together on a face of the zone count as one.", "bands": [{"percent_of_the_conductivity": 40.5, "part_of_the_mean_Hall_coefficient_1e-10_m3_C": 5.89}, {"percent_of_the_conductivity": 59.5, "part_of_the_mean_Hall_coefficient_1e-10_m3_C": -3.65}]}, "magnetoresistance": {"about": "The rise of the resistivity in a field, in % and to no finer than 0.001, for equal paths. It depends only on the field times the path. A mean is over fields and currents along x, y and z. These values have no lab check.", "transverse_mean": {"r²SCAN": {"100 T nm": 2.2, "1000 T nm": 62.0}, "PBEsol": {"100 T nm": 2.7, "1000 T nm": 66.0}, "LAK": {"100 T nm": 2.3, "1000 T nm": 62.0}, "HSE06": {"100 T nm": 2.1, "1000 T nm": 61.0}, "r²SCAN with spin–orbit coupling": {"100 T nm": 2.1, "1000 T nm": 61.0}}, "longitudinal_mean": {"r²SCAN": {"100 T nm": 1.5, "1000 T nm": 28.0}, "PBEsol": {"100 T nm": 1.7, "1000 T nm": 29.0}, "LAK": {"100 T nm": 1.6, "1000 T nm": 28.0}, "HSE06": {"100 T nm": 1.5, "1000 T nm": 29.0}, "r²SCAN with spin–orbit coupling": {"100 T nm": 1.3, "1000 T nm": 28.0}}, "in_r²SCAN_at_100_T_nm": {"field along x": {"current along x": 0.87, "current along y": 1.0, "current along z": 3.7}, "field along y": {"current along x": 1.0, "current along y": 0.87, "current along z": 3.7}, "field along z": {"current along x": 2.0, "current along y": 2.0, "current along z": 2.9}}}, "Fermi_surface": {"r²SCAN": {"rho_lambda_1e-16_ohm_m2": {"along a": 14.3, "along c": 56.2, "mean": 19.0}, "mean_speed_1e5_m_s": 9.88, "ballistic_conductance_1e15_S_m2": {"(001)": 0.182, "(100)": 0.495, "(110)": 0.438, "(101)": 0.462, "(111)": 0.423}}, "PBEsol": {"rho_lambda_1e-16_ohm_m2": {"along a": 14.3, "along c": 48.5, "mean": 18.7}, "mean_speed_1e5_m_s": 9.55, "ballistic_conductance_1e15_S_m2": {"(001)": 0.199, "(100)": 0.497, "(110)": 0.44, "(101)": 0.466, "(111)": 0.427}}, "LAK": {"rho_lambda_1e-16_ohm_m2": {"along a": 14.4, "along c": 54.3, "mean": 19.1}, "mean_speed_1e5_m_s": 9.95, "ballistic_conductance_1e15_S_m2": {"(001)": 0.185, "(100)": 0.492, "(110)": 0.434, "(101)": 0.46, "(111)": 0.42}}, "HSE06": {"rho_lambda_1e-16_ohm_m2": {"along a": 14.4, "along c": 56.9, "mean": 19.2}, "mean_speed_1e5_m_s": 10.9, "ballistic_conductance_1e15_S_m2": {"(001)": 0.179, "(100)": 0.489, "(110)": 0.435, "(101)": 0.457, "(111)": 0.421}}, "r²SCAN with spin–orbit coupling": {"rho_lambda_1e-16_ohm_m2": {"along a": 15.3, "along c": 61.0, "mean": 20.4}, "mean_speed_1e5_m_s": 9.33, "ballistic_conductance_1e15_S_m2": {"(001)": 0.173, "(100)": 0.464, "(110)": 0.407, "(101)": 0.432, "(111)": 0.394}}}, "at_0_K": {"Hall_coefficient_1e-10_m3_C": {"r²SCAN": {"equal_mean_free_paths": {"field along a": 1.41, "field along c": 3.46, "mean": 2.09}, "equal_relaxation_times": {"field along a": -6.07, "field along c": 1.12, "mean": -3.67}}}, "largest_change_of_a_component_with_finer_meshes_and_sheets_in_r²SCAN": {"equal_mean_free_paths": {"1e-10_m3_C": 0.015, "percent_of_the_largest_component": 0.4}, "equal_relaxation_times": {"1e-10_m3_C": 0.035, "percent_of_the_largest_component": 0.6}}}, "copper_calculated_likewise": {"Hall_coefficient_at_295_K_1e-10_m3_C": {"with_the_phonons'_scattering": {"r²SCAN": -0.399, "PBEsol": -0.389, "RPBE": -0.477}, "equal_mean_free_paths": {"r²SCAN": -0.357, "PBEsol": -0.358, "LAK": -0.35, "HSE06": -0.375}, "equal_relaxation_times": {"r²SCAN": -0.452, "PBEsol": -0.453, "LAK": -0.444, "HSE06": -0.472}}, "transverse_magnetoresistance_at_100_T_nm_percent": {"r²SCAN": 0.027, "PBEsol": 0.027, "LAK": 0.027, "HSE06": 0.028}}, "structure_in_r²SCAN": {"conventional_cell": {"lengths_A": [4.2689, 4.2689, 10.0297], "angles_deg": [90.0, 90.0, 90.0]}, "primitive_vectors_A": [[4.2689, 0.0, 0.0], [0.0, 4.2689, 0.0], [0.0, 0.0, 10.0297]], "fractional_sites": [["Y", 0.5, 0.0, 0.2528], ["Y", 0.0, 0.5, 0.7472], ["Cu", 0.0, 0.0, 0.0], ["Cu", 0.5, 0.5, 0.0], ["Sb", 0.0, 0.0, 0.5], ["Sb", 0.5, 0.5, 0.5], ["Sb", 0.5, 0.0, 0.8431], ["Sb", 0.0, 0.5, 0.1569]]}, "notes_on_the_results": {"doubts": ["The mean Hall coefficient's sign depends on the scattering: r²SCAN's for equal paths is the opposite of that for equal times, and so may be wrong.", "In r²SCAN its bands' parts of the mean Hall coefficient for equal paths nearly cancel, so unequal scattering could change even its sign.", "In r²SCAN its ρλ differs 3.9-fold between directions, so a polycrystal's Hall coefficient can lie far from this mean."]}, "run_times": ["r²SCAN relaxation of the crystal, with a search for lower electronic states, in our DFT code (8 atoms): 138 s on 32 vCPUs (Intel Xeon).", "r²SCAN Fermi sheets at 295 K, with their orbits in a magnetic field, in our DFT code, in which at least one calculation stopped for want of memory: 57 s on 16 vCPUs (Intel Xeon).", "r²SCAN Fermi sheets at 295 K, with their orbits in a magnetic field, in our DFT code (8 atoms): 62 s on 16 vCPUs (AMD EPYC 9755).", "r²SCAN Fermi sheets at 0 K, with their orbits in a magnetic field, in our DFT code, 2 runs (8 atoms): 26 to 45 s each on 16 vCPUs (AMD EPYC 9755, Intel Xeon).", "PBEsol Fermi sheets at 295 K, with their orbits in a magnetic field, in our DFT code, in which at least one calculation stopped for want of memory: 54 s on 16 vCPUs (AMD EPYC).", "PBEsol Fermi sheets at 295 K, with their orbits in a magnetic field, in our DFT code (8 atoms): 64 s on 16 vCPUs (Intel Xeon).", "LAK Fermi sheets at 295 K, with their orbits in a magnetic field, in our DFT code, in which at least one calculation stopped for want of memory: 92 s on 16 vCPUs (Intel Xeon).", "LAK Fermi sheets at 295 K, with their orbits in a magnetic field, in our DFT code (8 atoms): 35 s on 16 vCPUs (AMD EPYC).", "HSE06 Fermi sheets at 295 K, with their orbits in a magnetic field, in our DFT code (8 atoms): 200 s on 16 vCPUs (AMD EPYC).", "r²SCAN with spin–orbit coupling Fermi sheets at 295 K, with their orbits in a magnetic field, in our DFT code, in which at least one calculation stopped for want of memory: 151 s on 16 vCPUs (Intel Xeon).", "r²SCAN with spin–orbit coupling Fermi sheets at 295 K, with their orbits in a magnetic field, in our DFT code (8 atoms): 88 s on 16 vCPUs (Intel Xeon).", "r²SCAN Fermi sheets at 295 K, for the sum over their triangles, in our DFT code (8 atoms): 141 s on 16 vCPUs (Intel Xeon 6975P-C).", "PBEsol Fermi sheets at 295 K, for the sum over their triangles, in our DFT code, 2 runs (8 atoms): 18 to 93 s each on 16 vCPUs (AMD EPYC).", "LAK Fermi sheets at 295 K, for the sum over their triangles, in our DFT code, 2 runs (8 atoms): 57 to 166 s each on 16 vCPUs (AMD EPYC, Intel Xeon).", "r²SCAN with spin–orbit coupling Fermi sheets at 295 K, for the sum over their triangles, in our DFT code (8 atoms): 61 s on 16 vCPUs (AMD EPYC)."]}